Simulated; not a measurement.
{"formula": "Gd6Ni2Sn", "space_group": "Immm", "property": "orbital make-up of the electronic states", "method": {"name": "r²SCAN, with Löwdin's projections of the states", "program": "our DFT code", "known_error": "In our tests on 61 crystals, our DFT code and VASP agreed within 0.05 eV on a centre and 1 point on a share nine times in ten, but another choice of orbitals often changes a share by 10 to 60% of itself, and typically moves a centre by 0.1 eV, or by 0.3 for an early metal's d and 0.7 for a metal's p."}, "notes": ["Our DFT code projects the states on free atoms' orbitals, made orthogonal by Löwdin's method, and our own script averages over energy, so counts and shares are approximate.", "A shell's centre is the mean energy of the middle 80% of its filled states, over all its element's atoms, and its marks are the means around their 10% and 90% points. Its count includes its share of the bonds, so a formally empty shell has one too.", "r²SCAN puts Gd's filled 4f states about 3 eV too high, and its empty ones too low.", "Energies are from the Fermi level, and states are counted down to −12 eV, or −17 for Gd 5d, Sn 5s and Sn 5p. A shell may have gaps between its marks, so its centre is a mean and needn't be a level. Weight in a distant band can pull a mark far out, and the centre too.", "Densities of states are of both spins, and are converged to about 5%, except beside narrow peaks and in dips. Those at the Fermi level are averaged over about 0.1 eV, so beside a steep edge they take in its tail.", "The rest of the states lies in shells that aren't named, such as most elements' outer s, or in no orbital, as between the atoms. Most metals' empty p shells aren't projected on, so their neighbours' counts and shares take in part of that weight.", "The d shell of Gd is wide enough to take in part of the neighbours' states, so its weight in the filled states and at the Fermi level can be too high.", "These states are calculated without spin–orbit coupling, which would split Gd 4f and Sn 5p.", "The remaining notes are on the crystal's structure and ground state.", "r²SCAN can choose the wrong magnetic order in a metal."], "values": {"filled_shells": {"Gd 5d": {"electrons_per_atom": 2.2, "centre_eV": -1.63, "lower_mark_eV": -3.6, "upper_mark_eV": -0.3}, "Gd 4f": {"electrons_per_atom": 7.0, "centre_eV": -5.48, "lower_mark_eV": -5.6, "upper_mark_eV": -5.3}, "Ni 3d": {"electrons_per_atom": 8.8, "centre_eV": -2.0, "lower_mark_eV": -2.6, "upper_mark_eV": -1.3}, "Sn 5s": {"electrons_per_atom": 1.4, "centre_eV": -7.65, "lower_mark_eV": -8.0, "upper_mark_eV": -5.4}, "Sn 5p": {"electrons_per_atom": 3.0, "centre_eV": -2.26, "lower_mark_eV": -3.7, "upper_mark_eV": -1.0}}, "states_at_the_fermi_level_per_eV_per_atom": 0.6, "mean_states_per_eV_per_atom_in_ranges_from_the_fermi_level": {"−1.5 to 0 eV": 0.81, "−0.3 to 0 eV": 0.67, "0 to 0.3 eV": 0.78, "0 to 1.5 eV": 1.39}, "shares_at_the_fermi_level_percent": {"Gd 5d": 63, "Ni 3d": 12, "Sn 5p": 4, "Gd 4f": 3, "the rest": 17}, "states_at_the_fermi_level_per_eV_per_atom_of_its_element": {"Gd 5d": 0.57, "Gd 4f": 0.024, "Ni 3d": 0.33, "Sn 5s": 0.02, "Sn 5p": 0.24}}, "structure": {"cell": {"a": 9.318, "b": 9.632, "c": 10.489}, "sites": [["Gd", "8l", 0, 0.3009, 0.2329], ["Gd", "8m", 0.1894, 0, 0.1718], ["Gd", "8n", 0.2971, 0.3132, 0], ["Ni", "4g", 0, 0.1496, 0], ["Ni", "4i", 0, 0, 0.3794], ["Sn", "2b", 0, 0.5, 0.5], ["Sn", "2d", 0.5, 0, 0.5]], "relaxed_in": "r²SCAN", "starting_structure": "a calculated one from the Open Quantum Materials Database"}, "ground_state": {"method": "r²SCAN", "program": "our DFT code", "energy_above_hull_meV_per_atom": 37, "magnetic_order": "antiferromagnetic"}, "notes_on_the_results": {"notes": ["Within 1.5 eV of the Fermi level the density of states, per eV and atom and averaged over about 0.1 eV, is highest (6.86) at the upper end of that range. Within 1.5 eV of the Fermi level it is lowest (0.59) at −0.10 eV."]}, "run_times": {"this_property": ["Our DFT code, r²SCAN single point with density of states (36 atoms, 4×4×4 k-mesh, 7×7×7 k-mesh for the density of states, spin-polarised): 13 min on 16 vCPUs (AMD EPYC)."]}}